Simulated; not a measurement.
{"formula": "MgMnUO6", "space_group": "P4_2nm", "property": "a calculation that gave no result", "of": {"calculation": "magnetocrystalline anisotropy", "settings": {"functional": "r2SCAN", "self-consistent": true}}, "method": {"name": "magnetocrystalline anisotropy, for the crystal as relaxed in r²SCAN+U (U = 1.7 eV on Mn and 1 eV on uranium)", "program": "dft"}, "notes": ["The remaining notes are on the crystal's structure and ground state.", "In our tests on oxides, the gap in r²SCAN with a U missed measured ones by 0.5 eV on average, and was about as often too wide as too narrow.", "r²SCAN+U can choose the wrong magnetic order, or give one to a crystal that really has none."], "structure": {"cell": {"a": 4.702, "c": 9.292}, "sites": [["Mg", "2a", 0, 0, 0], ["Mn", "2a", 0, 0, 0.3298], ["U", "2a", 0, 0, 0.6653], ["O", "4c", 0.187, 0.187, 0.4863], ["O", "4c", 0.1863, 0.1863, 0.1756], ["O", "4c", 0.2096, 0.2096, 0.8297]], "relaxed_in": "r²SCAN+U (U = 1.7 eV on Mn and 1 eV on uranium)", "starting_structure": "a calculated one from the Alexandria database"}, "ground_state": {"method": "r²SCAN+U", "program": "dft", "energy_above_hull_meV_per_atom": 45, "magnetic_order": "ferromagnetic"}, "notes_on_the_results": {"notes": ["The anisotropy is not settled, since letting the spins cant changes it by more than their canting explains, as where the runs fill the orbitals in different ways. The finest k-mesh has 75 points, with 119 empty bands and a smearing of 0.05 eV."]}, "run_times": {"this_calculation": ["r²SCAN single point with force-theorem magnetic anisotropy (18 atoms, 75 k-points, spin-polarised): 91 s on 4 vCPUs (Intel Xeon).", "pymatgen, Ewald sums of magnetic dipoles: 1 s on 4 vCPUs (AMD EPYC).", "r²SCAN+SOC single point, 4 runs (18 atoms, 75 k-points): 58 s to 3.0 min each on 16 vCPUs (Intel Xeon), summing to 7.3 min.", "Together these used 2.1 vCPU-hours."]}}